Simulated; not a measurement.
{"formula": "MgTi2O2(PO4)2", "space_group": "P2_1/c", "property": "point defect", "of": {"defect": "Cl on O's site", "site": ["O", "4e", 0.2313, 0.1607, 1.0015]}, "method": {"name": "r²SCAN supercell at one k-point, searched from several starting structures in PBEsol, corrected for its size, and set against HSE06's band edges", "program": "VASP 6.6.1, with our DFT code for the band edges and the permittivity, and pydefect 0.10.1 for the correction", "known_error": "Twenty donors' levels were 0.15 eV from measured ones on average, but the seven deeper than 0.1 eV were 0.4 off and the worst 1.4; formation energies were 0.5 eV off for Schottky and Frenkel pairs, nearly all in halides, and a like calculation of neutral oxygen vacancies was 0.8 eV off."}, "notes": ["Only the nearest neighbours are listed, so longer bonds may be left out. In such a compound of Ti, HSE06's gap may be too wide as well as too narrow, and the levels' depths err with it. The edges' error also passes into the formation energies of charged states, and of those with a shallow or localised carrier.", "The remaining notes are on the crystal's structure and ground state.", "In a wide-gap oxide of Ti, V, Nb, Ta, Mo or W, the gap in r²SCAN is typically 0 to 15% below the measured edge of absorption, by our tests."], "caution": "Some of these results are doubtful; see the notes after them.", "values": {"host_band_gap_eV": 5.07, "stable_charges": [1, 0], "further_charges_may_be_stable": true, "transition_levels": [{"charges": "+1/0", "above_valence_band_eV": 3.68, "below_conduction_band_eV": 1.39, "kind": "electron localised at the defect"}], "formation_energy_with_fermi_level_at_valence_band_top_eV": {"+1": -2.98, "0": 0.7}, "formation_energy_with_fermi_level_in_mid_gap_eV": -0.45, "growth_for_these_energies": {"favours_the_defect": "most", "chemical_potentials_from_elements_at_0_K_eV": {"Cl": -1.48, "O": -3.39}, "in_equilibrium_with": ["elemental P", "solid MgCl₂ from the Materials Project", "solid TiCl₄ from the Materials Project"]}, "unpaired_electrons": {"+1": 0, "0": 1}, "capture_of_a_carrier": {"charge_before": 0, "captures": "hole", "zero_phonon_line_eV": 3.68, "relaxation_energy_eV": 0.94, "mean_phonon_energy_meV": 94, "huang_rhys_factor": 10.0, "classical_barrier_to_nonradiative_capture_eV": 1.99, "emission_peak_if_radiative_eV": 2.74, "emission_width_at_300_K_eV": 0.72}}, "structure": {"cell": {"a": 7.36, "b": 7.404, "c": 7.323, "beta": 119.47}, "sites": [["Mg", "2a", 0, 0, 0], ["Ti", "4e", 0.2665, 0.2225, 0.793], ["P", "4e", 0.2444, 0.6216, 0.9947], ["O", "4e", 0.0593, 0.7481, 0.4134], ["O", "4e", 0.2139, 0.0034, 0.3136], ["O", "4e", 0.2313, 0.1607, 1.0015], ["O", "4e", 0.2592, 0.5083, 0.1768], ["O", "4e", 0.443, 0.7336, 0.0716]], "relaxed_in": "r²SCAN", "starting_structure": "a calculated one from the Materials Project"}, "ground_state": {"method": "r²SCAN", "program": "our DFT code", "energy_above_hull_meV_per_atom": 0, "magnetic_order": "none"}, "notes_on_the_results": {"notes": ["Charges from +1 to −1 were calculated, in a supercell of 90 atoms whose images lie 10.4 Å apart. There, at one mean-value k-point, away from Γ, VASP relaxed twelve defect structures with PBEsol, and then, with r²SCAN, the best at each charge that the defect held. A relaxation stops, often at its first step in the second functional, once it is predicted to gain under 4 meV more in the first or 8 meV in the second, and that gain is counted. One that runs out of steps may have up to 50 meV left. The size correction (after Kumagai and Oba) uses a static permittivity of 8.9 to 14.2 by axis. Of three sites it is on the one that is lowest at a charge of +1, by 1.32 and 2.20 eV in PBEsol. Its other charges were started only there, and on another site its levels may differ. Of the five sites that O has, only three were calculated.", "Aligned by the mean electrostatic potential, HSE06's valence-band top lies 0.77 eV below r²SCAN's, and its conduction-band bottom 0.62 eV above r²SCAN's, whose gap is 3.67 eV with the supercell's settings. Unless it is said below, a deep level stays put while those edges move, so its depth changes by that edge's shift.", "At the level (+1/0) the electron is localised on a single Ti (one with 1 Cl and 5 O neighbours). Its energy is taken from the orbital that it fills, in the distorted cell with that orbital empty, since r²SCAN would spread it out, and moves with the conduction-band bottom from r²SCAN to HSE06. It isn't known whether the defect can turn negative, since no starting structure put a second electron into the first one's distortion.", "At a charge of +1, it has 2 Ti at 2.34 to 2.51 Å, 1 Mg at 2.40 Å and 2 O at 2.69 to 2.79 Å, where O had 2 Ti at 1.73 to 2.20 Å, 1 Mg at 2.07 Å and 2 O at 2.62 to 2.78 Å, and lies 0.5 Å off the site. At a charge of 0 the defect has the localised electron. 86% of its orbital is on one Ti. The Ti's 5 bonds to O, of 1.81 to 2.13 Å, lengthen by between 0.00 and 0.16 Å, and its bond to Cl, of 2.34 Å, hardly changes.", "At a charge of 0 the defect can capture a hole from the valence-band top, which frees 3.68 eV. The atoms then move, by 1.7 amu^½ Å in mass-weighted distance, and give 0.94 eV to phonons, so the emission peaks at 2.74 eV. Of that relaxation, 0.36 eV is the correction for the cell's size, mostly for the ions' polarisation beyond it. The motion and its forces are only those within the cell. By the forces that set off that motion, the phonons' mean energy is 94 meV, and so the Huang–Rhys factor is 10. That makes the band 0.70 eV wide at half its height in the cold, and 0.72 eV at 300 K. The two states' parabolas cross 2.0 eV up, which is the classical barrier to capture without light. Any error in HSE06's gap passes into these energies. Stiff modes rule the phonons' mean energy, so the Huang–Rhys factor is a lower bound. The hole is taken from its band's edge, though by this method it first traps itself in this crystal, by 0.94 eV, which would lower the zero-phonon line by as much. In our tests in GaN, this method's emission peaks were 0.15 to 0.9 eV too low.", "At a charge of −1 the extra electrons spread widely from each of the search's usual starting structures that settled in PBEsol, whose conduction band lies too low. So four distorted starting structures were relaxed again at a k-point where that band lies 0.08 eV higher. None gave a settled structure with those electrons localised in the gap. A DX centre isn't ruled out.", "By this method an electron also traps itself in the perfect crystal, by 0.78 eV, so no more than the rest of its depth binds it to the defect.", "Cl₂ and O₂ are taken as no richer than at 1000 K and 1 bar, and all else is at 0 K. With the Fermi level less than 2.98 eV above the valence-band top its energy is below zero, so it would form until it had pushed the Fermi level back."]}, "run_times": {"this_property": ["Our DFT code, r²SCAN single point (30 atoms, 36 k-points): 15 s on 4 vCPUs (AMD EPYC).", "Our DFT code, HSE06 single point with band energies (30 atoms, 20 k-points, bands at 3 k-points): 1.8 min on 16 vCPUs (AMD EPYC).", "Our DFT code, r²SCAN single point with band energies (30 atoms, 64 k-points, bands at 4 k-points): 7 s on 16 vCPUs (AMD EPYC).", "Our DFT code, r²SCAN DFPT Γ-point phonons, permittivity and Born charges with their ground state (30 atoms, 36 k-points, further k-points of its own for the field's response): 82 s on 16 vCPUs (AMD EPYC).", "pydefect, finite-size charge corrections, 15 runs: 2 to 3 s each on 4 vCPUs (AMD EPYC), summing to 33 s.", "Its runs, timed or not, include those on the perfect crystal, and any on an element, but not those behind its hull of competing phases."]}}